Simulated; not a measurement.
{"formula": "Y2S3", "space_group": "Pnma", "property": "lattice thermal conductivity", "of": {"temperature_K": 600}, "method": {"name": "the phonons' Boltzmann equation with three-phonon, four-phonon and isotope scattering, and wave-like tunnelling between branches, on forces from r²SCAN", "program": "The DFT code, phono3py 4.13 and FourPhonon 1.3, with our own scripts for the force constants", "known_error": "In our test of r²SCAN near 300 K on 44 crystals that are bonded in three dimensions, it lay typically 13% above single crystals' measured values and 50% above polycrystals', and one in ten was off by a factor of 2."}, "notes": ["The conductivity is a mean over directions, for the perfect lattice as it is at 0 K, whether or not that survives to this temperature.", "The force constants were fitted to the forces in 70 randomly displaced supercells, with Born charges found by perturbation theory with r²SCAN.", "The strongest bonds set the cubic forces' share, which says little of a loosely held atom.", "The carriers' medians are weighted by the heat that each mode carries, and that of the free path needn't be the product of the other two. These medians follow whichever modes still carry the heat, so more scattering can raise them.", "Branches are counted from the lowest at each wavevector.", "The phonons' mesh has 325 wavevectors, and a listed mode's share of the heat is that of all its equivalent wavevectors together. The modes nearest Γ also stand for the longer waves that the mesh misses, so their shares, and those of the lowest frequencies, depend on the mesh.", "Tunnelling between branches is in the conductivity, and is left out of the shares of the heat and of the medians.", "An element's sites are numbered in the order in which the structure lists them.", "Wavevectors q are in the reciprocal axes of the conventional cell.", "The remaining notes are on the crystal's structure and ground state.", "A real form can lie above another if it is made at high pressure or temperature. DFT can also misrank two forms, as r²SCAN puts rutile above anatase, and hcp Co above bcc."], "caution": "The crystal's structure or ground state is in some doubt; see the notes after the results.", "values": {"conductivity_W_per_m_K": 1.9, "conductivity_by_axis_W_per_m_K": {"a": 1.6, "b": 2.4, "c": 1.7}, "isotopically_pure_conductivity_W_per_m_K": 1.9, "conductivity_in_100_nm_grains_W_per_m_K": 1.6, "conductivity_by_axis_within_one_100_nm_grain_W_per_m_K": {"a": 1.4, "b": 2.1, "c": 1.4}, "frequency_below_which_heat_is_carried_in_100_nm_grains_cm-1": {"50%": 77, "90%": 166}, "percent_of_heat_by_the_lowest_three_branches_in_100_nm_grains": 46, "lattice_thermal_diffusivity_mm2_per_s": 1.0, "isochoric_heat_capacity_MJ_per_m3_K": 1.87, "heat_carriers": {"median_free_path_nm": 9.6, "median_speed_km_per_s": 2.8, "median_lifetime_ps": 2.8, "percent_of_heat_capacity_that_carries_half_the_heat": 1.3}, "frequency_below_which_heat_is_carried_cm-1": {"50%": 65, "90%": 156}, "percent_of_heat_by_frequency_cm-1": {"0 to 40": 24, "40 to 60": 23, "60 to 80": 11, "80 to 100": 13, "100 to 120": 7, "120 to 140": 7, "140 to 160": 5, "160 to 180": 3, "180 to 200": 1, "over 200": 5}, "percent_of_heat_by_branch": {"1": 18, "2": 16, "3": 20, "4": 3, "5": 5, "6": 6, "7 to 60": 33}, "modes_that_carry_the_most_heat": [{"branch": 3, "at": "q = (0, 1/13, 0)", "equivalent_wavevectors": 2, "frequency_cm-1": 41, "speed_km_per_s": 6.1, "lifetime_ps": 16, "percent_of_heat": 4.4}, {"branch": 3, "at": "q = (0, 0, 1/5)", "equivalent_wavevectors": 2, "frequency_cm-1": 32, "speed_km_per_s": 5.0, "lifetime_ps": 19, "percent_of_heat": 3.2}, {"branch": 3, "at": "q = (1/5, 0, 0)", "equivalent_wavevectors": 2, "frequency_cm-1": 38, "speed_km_per_s": 5.9, "lifetime_ps": 10, "percent_of_heat": 2.4}, {"branch": 3, "at": "q = (1/5, 1/13, 0)", "equivalent_wavevectors": 4, "frequency_cm-1": 53, "speed_km_per_s": 5.6, "lifetime_ps": 5.9, "percent_of_heat": 2.2}, {"branch": 1, "at": "q = (0, 1/13, 1/5)", "equivalent_wavevectors": 4, "frequency_cm-1": 28, "speed_km_per_s": 3.0, "lifetime_ps": 19, "percent_of_heat": 2.0}, {"branch": 3, "at": "q = (0, 1/13, 1/5)", "equivalent_wavevectors": 4, "frequency_cm-1": 54, "speed_km_per_s": 5.7, "lifetime_ps": 5.0, "percent_of_heat": 2.0}, {"branch": 2, "at": "q = (1/5, 1/13, 1/5)", "equivalent_wavevectors": 8, "frequency_cm-1": 39, "speed_km_per_s": 3.4, "lifetime_ps": 7.8, "percent_of_heat": 1.9}, {"branch": 1, "at": "q = (1/5, 1/13, 1/5)", "equivalent_wavevectors": 8, "frequency_cm-1": 32, "speed_km_per_s": 2.9, "lifetime_ps": 8.7, "percent_of_heat": 1.6}], "heat_capacity_weighted_anharmonic_linewidth_percent_of_frequency": 3.4, "cubic_forces_at_classical_thermal_displacements_percent_of_harmonic": 21, "four_phonon_percent_of_heat_carrying_phonons_scattering": 10, "tunnelling_percent_of_conductivity": 18}, "structure": {"cell": {"a": 10.638, "b": 3.872, "c": 10.512}, "sites": [["Y", "4c", 0.0099, 0.25, 0.1869], ["Y", "4c", 0.1916, 0.25, 0.5046], ["S", "4c", 0.1188, 0.25, 0.9445], ["S", "4c", 0.273, 0.25, 0.1949], ["S", "4c", 0.4535, 0.25, 0.8729]], "relaxed_in": "r²SCAN", "starting_structure": "a calculated one from the Materials Project"}, "ground_state": {"method": "r²SCAN", "program": "dft", "energy_above_hull_meV_per_atom": 17, "magnetic_order": "none"}, "notes_on_the_results": {"notes": ["The conductivity would be 9% higher without four-phonon scattering, and unchanged in the relaxation-time approximation.", "Our own correction for the longest sound waves, which phono3py's mesh samples poorly, gives 11% of the conductivity.", "The grains' walls are taken to scatter every phonon. The conductivity in grains includes 0.35 W/(m K) of tunnelling, which was calculated again with the walls' scattering added to the modes' widths. The values by axis within one grain include tunnelling.", "Tunnelling isn't calculated again for the mean values without four-phonon scattering and with one isotope of each element, but is held at 0.34 W/(m K).", "By the fitted force constants, the lowest optical mode at Γ is 61 cm⁻¹, with 81% of its kinetic energy on Y (62% on Y2 and 18% on Y1) and 19% on S (13% on S2); and the lowest mode of the waves that double the cell, at q = (1/2, 0, 0), is 47 cm⁻¹, with 69% of its kinetic energy on Y (35% on Y2 and 34% on Y1) and 31% on S (11% on S2 and 11% on S1). A mode can be low because its atoms are heavy, so these shares needn't show which atom is held most loosely.", "A separate calculation of its harmonic spectrum, by frozen waves, found no imaginary mode at its own wavevectors.", "The remaining notes are on the crystal's structure and ground state.", "The crystal lies 17 meV per atom above another structure of this formula, one built by analogy with a form of Tm₂S₃, in space group Ia-3.", "Another structure of this formula, a measured one (COD 4030479) in space group P2_1/m, lies 7 meV per atom below the crystal.", "At its size, the gap in r²SCAN is typically 20 to 40% too narrow, by our tests, and can be under half the real one."]}, "run_times": {"this_property": ["Drawing of randomly displaced supercells: 2 s on 4 vCPUs (AMD EPYC).", "r²SCAN single point, 74 runs: from 15 s (60 atoms, 2×2×2 k-mesh) to 1.8 min (100 atoms, 18 k-points) on 16 vCPUs (AMD EPYC), summing to 32 min.", "r²SCAN DFPT permittivity and Born charges with their ground state (20 atoms, 72 k-points, further k-points of its own for the field's response): 79 s on 16 vCPUs (AMD EPYC).", "phono3py and FourPhonon, phonon Boltzmann transport with three-phonon scattering and randomly sampled four-phonon processes, after a fit of force constants to given forces (20 atoms, 325 three-phonon q-points): 3.3 min on 16 vCPUs (AMD EPYC).", "Together these used 9.7 vCPU-hours."]}}